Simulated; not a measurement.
{"formula": "CuCoO3", "space_group": "R-3", "property": "refractive index and optical absorption", "method": {"name": "r²SCAN+U by independent particles, moved to HSE06's gap, without excitons, local fields, phonons or spin–orbit coupling", "program": "dft", "known_error": "In our test on pyrite, in which so large a shift was set by d levels, this method put the edge of absorption over 1 eV too high."}, "notes": ["The onsets share the error of HSE06's gap. In our tests on nine magnetic oxides of copper, HSE06's gap was always wider than the measured one, by 1.4 eV on average.", "Coordinates of k are in the reciprocal axes of the conventional cell.", "The remaining notes are on the crystal's structure and ground state.", "r²SCAN binds monovalent Cu in oxides too weakly against divalent Cu and the metal, by about 0.1 eV for each Cu atom in our test against measurement. So it makes Cu₂O unstable against CuO and Cu, though the real one is stable.", "r²SCAN+U can choose the wrong magnetic order, or give one to a crystal that really has none."], "caution": "Some of these results are doubtful; see the notes after them.", "structure": {"cell": {"a": 4.849, "c": 13.229}, "sites": [["Cu", "6c", 0, 0, 0.1468], ["Co", "6c", 0, 0, 0.3441], ["O", "18f", 0.0096, 0.3091, 0.253]], "relaxed_in": "r²SCAN+U (U = 2.3 eV on Co)", "starting_structure": "a calculated one from the Alexandria database"}, "values": {"refractive_index_at_long_wavelengths": 3.18, "electronic_permittivity": 10.1, "refractive_index_at_589_nm": 4.15, "refractive_index_at_589_nm_by_polarisation": {"across c": 4.08, "along c": 4.29}, "birefringence_at_long_wavelengths": 0.088, "birefringence_at_589_nm": 0.21, "abbe_number": null, "onset_of_direct_absorption_at_1_per_μm_eV": 2.31, "onset_above_band_gap_eV": 0.19, "onset_of_direct_absorption_at_10_per_μm_eV": 2.37, "direct_absorption_at_589_nm_per_μm": 0, "efficiency_of_an_ideal_solar_cell_0.5_μm_thick_by_direct_absorption_percent": 14.6}, "ground_state": {"method": "r²SCAN+U", "program": "dft", "energy_above_hull_meV_per_atom": 40, "magnetic_order": "antiferromagnetic"}, "notes_on_the_results": {"notes": ["The shift to HSE06's gap, of 1.22 eV, is probably set by d or f levels. It would then be false for the other transitions, and this spectrum far from the real one.", "Every transition is moved up by 1.22 eV, which makes the least direct gap 2.31 eV, as in HSE06. The band gap in HSE06 is 2.13 eV, and without phonons nothing is absorbed between the two.", "The transition across r²SCAN+U's least direct gap, at a point near k = (0.47, −0.19, 0.09), is weak: its Kane energy 2|p|²/m is 0.06 eV, as a mean over polarisations (0.07 across c and 0.03 along c). No transition at that point up to 3.0 eV higher has a mean Kane energy of 1 eV. But absorption is strong just above that gap, so the transition across the least direct gap doesn't describe the edge.", "Up to 9 eV, the mean ε₂, smoothed by 0.1 eV, has peaks of 23 at 2.6 eV and 10 at 4.5 eV.", "The mean index rises by 1.5217 from 656 to 486 nm, for an Abbe number of 2.1, which doesn't count, since the crystal absorbs at or near those wavelengths.", "Sunlight (AM1.5G) offers 12.0 mA/cm² above the band gap of 2.13 eV, of which a film 500 nm thick on a mirror, with no reflection at its front, absorbs 8.7 by direct transitions. With only the radiative loss of a perfect absorber with that gap, a film's efficiency would be 14.6%. That is as uncertain as the absorption near the edge.", "The shift exceeds the gap that it corrects, so the strength of the absorption near the edge is uncertain. Where that absorption is strong, the index is uncertain too, even at long wavelengths. In a magnet one shift for all transitions is crude, and those within an ion's own shell, which colour many such crystals, are missing.", "If this gap lies between the filled and the empty d levels of Co, HSE06 may overstate it, since in pyrite it sets such levels over 1 eV farther apart than GW does (Zhang and Jiang, 2021, Front. Chem. 9, 747972). The onsets would then be too high, and the index too low.", "The remaining notes are on the crystal's structure and ground state.", "The crystal's relaxation began in space group C2/m with 10 atoms in the primitive cell, and didn't keep that symmetry, though it ended within 0.03 Å of some that it had lacked.", "One compound that might be among its lowest competing phases, Cu₅Co₁₉O₃₂ (structure by analogy, space group R3m, with 56 atoms in its primitive cell), went uncalculated, so the energy above the hull may be too low.", "The crystal has moments on Cu, which has no U, and in our tests on such compounds the gap in r²SCAN+U was typically a third of HSE06's."]}, "run_times": {"this_property": ["HSE06 single point with band energies (10 atoms, 100 k-points, bands at 11 k-points, spin-polarised): 60 s on 16 vCPUs (AMD EPYC).", "r²SCAN+U single point with independent-particle optics, 2 runs (10 atoms, 448 k-points, spin-polarised): 2.0 min (1 k-point for the optics, 23 empty bands) and 8.2 min (34 empty bands, k·p interpolation between the k-points) on 16 vCPUs (AMD EPYC).", "Together these used 3.0 vCPU-hours."]}}